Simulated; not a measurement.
{"formula": "GaAl2P3", "space_group": "Cc", "property": "point defect", "of": {"defect": "Al vacancy", "site": ["Al", "4a", 0.4996, 0.0834, 0.5]}, "method": {"name": "HSE06 supercell at one k-point, with the atoms held where r²SCAN left them after a search in PBEsol, and corrected for its size", "program": "VASP 6.6.1, with our DFT code for the band gap and the permittivities, and pydefect 0.10.1 for the correction", "known_error": "This sort of defect wasn't checked systematically, but donors' levels deeper than 0.1 eV were 0.3 eV from measured ones on average, and anion vacancies' 0.5 eV."}, "notes": ["At a charge of −1 or above, the vacancy's holes can bond the anions around it in many ways. So further starting structures brought those anions together, or moved one towards the empty site. The most promising new structures, if any, were also relaxed in r²SCAN, and count where it finds them clearly lower. A still lower one isn't ruled out.", "The remaining notes are on the crystal's structure and ground state.", "The gap in r²SCAN is typically 20 to 30% too narrow, by our tests."], "caution": "Some of these results are doubtful; see the notes after them.", "values": {"host_band_gap_eV": 2.29, "stable_charges": [3, 1, -1, -2, -3], "transition_levels": [{"charges": "+3/+1", "above_valence_band_eV": 0.51, "below_conduction_band_eV": 1.78}, {"charges": "+1/-1", "above_valence_band_eV": 1.26, "below_conduction_band_eV": 1.03}, {"charges": "-1/-2", "above_valence_band_eV": 1.3, "below_conduction_band_eV": 0.99}, {"charges": "-2/-3", "above_valence_band_eV": 1.61, "below_conduction_band_eV": 0.68}]}, "structure": {"cell": {"a": 6.702, "b": 11.606, "c": 6.701, "beta": 109.48}, "sites": [["Ga", "4a", 0, 0.083, 0], ["Al", "4a", 0.0002, 0.2499, 0.5001], ["Al", "4a", 0.4996, 0.0834, 0.5], ["P", "4a", 0.3749, 0.4168, 0.1252], ["P", "4a", 0.3752, 0.2503, 0.6251], ["P", "4a", 0.3749, 0.0834, 0.125]], "relaxed_in": "r²SCAN", "starting_structure": "a calculated one from the Alexandria database"}, "ground_state": {"method": "r²SCAN", "program": "our DFT code", "energy_above_hull_meV_per_atom": 3, "magnetic_order": "none"}, "notes_on_the_results": {"notes": ["Charges from +3 to −3 were calculated, in a supercell of 48 atoms whose images lie 10.2 Å apart. There, at one mean-value k-point, away from Γ, VASP relaxed about 46 defect structures with PBEsol, and then, with r²SCAN, the best at each charge that the defect held. A relaxation stops, often at its first step in the second functional, once it is predicted to gain under 4 meV more in the first or 8 meV in the second, and that gain is counted. One that runs out of steps may have up to 50 meV left. The size correction (after Kumagai and Oba) uses a static permittivity of 10.1. Of two sites it is on the one that is lowest at a charge of −3, by 0.00 eV in PBEsol. Its other charges were started only there, and on another site its levels may differ.", "VASP then ran HSE06 on seven of the defect's structures and on the perfect cell, with the atoms held. Those are the states that were stable in r²SCAN or might become so, and the hybrid hasn't tested any other charge. The valence-band top is the perfect cell's highest level, moved by r²SCAN's step from its k-point to the true top, and the gap of 2.3 eV is HSE06's by our DFT code.", "A hybrid can put a charge's structures and spins in another order than r²SCAN does, and tends to favour bonds between anions. So any other one that r²SCAN had relaxed was to be repeated too, if by r²SCAN's differences of energy it would come within 0.2 eV of being stable in HSE06, or within 0.8 eV where it has more such bonds than r²SCAN's choice. None came so near.", "As the Fermi level rises through the gap, the defect's charge goes from +3 to +1, then −1, then −2, then −3. (+3/+1) lies 0.51 eV above the valence-band top and 1.78 eV below the conduction-band bottom. It takes more than one electron at once (negative U), and there the charge +2 lies 0.15 eV higher. (+1/−1) lies 1.26 eV above the valence-band top and 1.03 eV below the conduction-band bottom. It takes more than one electron at once (negative U), and there the charge 0 lies 0.38 eV higher. (−1/−2) lies 1.30 eV above the valence-band top and 0.99 eV below the conduction-band bottom. (−2/−3) lies 1.61 eV above the valence-band top and 0.68 eV below the conduction-band bottom.", "At a charge of −3, its 4 nearest P (at first 2.37 Å away) move about 0.15 Å inwards. At a charge of −2, with one unpaired electron and 51% of the atoms' spin on one P, its 4 nearest P (at first 2.37 Å away) move about 0.15 Å inwards. At a charge of −1, with two unpaired electrons and 60% of the atoms' spin on two P, its 4 nearest P (at first 2.37 Å away) move by up to 0.2 Å inwards. At a charge of +1, one P atom nearby moves 2.4 Å, into the empty site, and then has 3 P at 2.27 Å. At a charge of +3, one P atom nearby moves 2.3 Å, into the empty site, and then has 3 P at 2.26 Å.", "Where this defect's charge is +3, an atom has left its site, or a carrier lies some way off, so the defect has no clear centre. The size correction's point charge is then put at whichever of several places, among the defect's parts, makes the correction largest. One point charge describes so extended a defect only roughly, so that energy and its levels are less sure.", "Each charge's spin was chosen at a k-point that splits degenerate levels, and in PBEsol unless another came close there, so a higher one may be the true one. At a charge of +1 and +3 it has in effect become P on Al's site beside a vacancy of P. No barrier to that change was calculated, so a plain vacancy may persist, with other levels. Only the nearest neighbours are listed, so longer bonds may be left out."]}, "run_times": {"this_property": ["Our DFT code, r²SCAN single point (12 atoms, 36 k-points): 8 s on 4 vCPUs (AMD EPYC).", "Our DFT code, HSE06 single point with band energies (12 atoms, 36 k-points, bands at 2 k-points): 63 s on 16 vCPUs (AMD EPYC).", "Our DFT code, r²SCAN single point with band energies (12 atoms, 84 k-points, bands at 4 k-points): 11 s on 4 vCPUs (AMD EPYC).", "Our DFT code, r²SCAN DFPT Γ-point phonons, permittivity and Born charges with their ground state (12 atoms, 4×4×4 k-mesh, 6×6×6 k-mesh for the density and further k-points of its own for the field's response): 83 s on 16 vCPUs (AMD EPYC).", "pydefect, finite-size charge corrections, 57 runs: 1 to 4 s each on 4 vCPUs, summing to 2.2 min.", "Its runs, timed or not, include those on the perfect crystal, and the semilocal search for the defect's structures."]}}